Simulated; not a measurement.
{"formula": "Zr3RuAl3Si2", "space_group": "P-62m", "property": "relaxed structure and formation energy", "method": {"name": "r²SCAN", "program": "dft", "known_error": "On alloys and other crystals with few anions or none in our tests, it missed measured formation enthalpies by 0.05 eV per atom and volumes by 1.5% on average. Its competing phases and elements may have used any of our builds. Put on one zero, their energies agreed within 0.13 meV per atom in nine of ten, but about one magnetic run in fifty ended in another state."}, "notes": ["A learned potential took the relaxation's first steps, and DFT finished it. No distortion of lower symmetry was looked for, except any that an order of spins or orbitals brings, so the crystal may be unstable against one.", "The hull is built from a list of measured and predicted phases of these elements, in the same method. Most of those were relaxed by a learned potential and then loosely by DFT, which in a few left the potential's cell as it was.", "In our tests the cohesive energies of 22 transition metals missed by 0.4 eV per atom on average, and a compound carries its elements' errors in proportion.", "The states at the Fermi level are averaged over about 0.1 eV.", "Our list of phases has no other structure of this formula, so none was compared."], "caution": "Some of these results are doubtful; see the notes after them.", "structure": {"cell": {"a": 6.603, "c": 4.032}, "sites": [["Zr", "3f", 0.4216, 0, 0], ["Ru", "1a", 0, 0, 0], ["Al", "3g", 0.7618, 0, 0.5], ["Si", "2d", "1/3", "2/3", 0.5]], "relaxed_in": "r²SCAN", "before_relaxation": {"source": "a calculated one from the Alexandria database", "space_group": "P-62m", "cell": {"a": 6.635, "c": 4.038}, "sites": [["Zr", "3f", 0.4234, 0, 0], ["Ru", "1a", 0, 0, 0], ["Al", "3g", 0.7613, 0, 0.5], ["Si", "2d", "1/3", "2/3", 0.5]]}}, "values": {"formation_energy_eV_per_atom": -0.767, "energy_above_hull_meV_per_atom": 66, "cohesive_energy_eV_per_atom": 5.6, "band_gap_eV": 0.0, "states_at_fermi_level_per_eV_per_atom": 0.52, "unenhanced_sommerfeld_coefficient_mJ_per_K2_per_mol_of_atoms": 1.23, "density_g_per_cm3": 5.58, "volume_Å3_per_atom": 16.92, "magnetic_order": "ferromagnetic", "kind_of_order_is_decided_in_this_method": false, "net_moment_μB_per_formula_unit": 0.29, "dimensions_of_bonding": 3, "is_polar": false, "nearest_neighbours_Å": {"Ru–Al": 2.56, "Al–Si": 2.57, "Zr–Ru": 2.78}, "neighbours": {"Zr": "1 Ru at 2.78 Å, 4 Si at 2.82 Å, 6 Al (2 at 3.02 and 4 at 3.15 Å) and 4 Zr at 3.42 Å", "Ru": "6 Al at 2.56 Å and 3 Zr at 2.78 Å", "Al": "2 Ru at 2.56 Å, 2 Si at 2.57 Å, 2 Al at 2.72 Å and 6 Zr (2 at 3.02 and 4 at 3.15 Å)", "Si": "3 Al at 2.57 Å and 6 Zr at 2.82 Å"}, "shortest_distances_of_other_pairs_Å": {"Si–Si": 3.81}, "lowest_mixture_of_other_formulas": [{"formula": "RuAl2", "space_group": "Fddd", "share_of_atoms": 0.333, "formation_energy_eV_per_atom": -0.769, "structure_is_from": "the Materials Project"}, {"formula": "Zr3Si2", "space_group": "P4/mbm", "share_of_atoms": 0.278, "formation_energy_eV_per_atom": -0.928, "structure_is_from": "the Materials Project"}, {"formula": "ZrSi", "space_group": "Cmcm", "share_of_atoms": 0.222, "formation_energy_eV_per_atom": -0.98, "structure_is_from": "the Materials Project"}, {"formula": "ZrAl2", "space_group": "P6_3/mmc", "share_of_atoms": 0.167, "formation_energy_eV_per_atom": -0.607, "structure_is_from": "the Materials Project"}], "energy_above_that_mixture_meV_per_atom": 66}, "notes_on_the_results": {"notes": ["The formation energy is relative to ω-Zr (lower in r²SCAN than its usual form), hcp Ru, fcc Al and diamond Si.", "The magnetic order is undecided, since the lowest states are too close to rank with confidence. DFT often gives a metal weak moments that the real one lacks, so this one's may not be real."]}, "run_times": {"relaxation_and_ground_state": ["The learned potential PET-MAD, first guess at the structure, which DFT may not use (9 atoms): 10 s on 4 vCPUs (Intel Xeon).", "r²SCAN single point, 12 runs: from 6 s (9 atoms, 324 k-points, light settings) to 70 s (18 atoms, 135 k-points, spin-polarised, light settings) on 4 vCPUs (AMD EPYC), summing to 3.3 min.", "r²SCAN single point, 3 runs (18 atoms, spin-polarised, light settings): from 29 s (180 k-points) to 32 s (162 k-points) on 16 vCPUs (AMD EPYC), summing to 91 s.", "r²SCAN relaxation (9 atoms, 324 k-points, 5 steps): 13 s on 4 vCPUs (AMD EPYC).", "r²SCAN single point with band energies (9 atoms, 768 k-points, bands at 134 k-points, spin-polarised): 14 s on 16 vCPUs (AMD EPYC).", "Together these used 43 vCPU-minutes."]}}